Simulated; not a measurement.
{"formula": "HgAu2Te2", "space_group": "C2/m", "property": "band gap", "method": {"name": "HSE06, without phonons or spin–orbit coupling, but for the values that name the coupling", "program": "dft", "known_error": "In our tests on 27 semiconductors to which it gave under 1 eV, HSE06 missed the measured gap by 0.2 eV on average."}, "notes": ["The change that spin–orbit coupling makes to the gap is from HSE06 made self-consistent with it.", "Coordinates of k are in the reciprocal axes of the conventional cell."], "caution": "The crystal's structure or ground state is in some doubt; see the notes after the results.", "structure": {"cell": {"a": 8.704, "b": 7.736, "c": 4.703, "beta": 114.1}, "sites": [["Hg", "2a", 0, 0, 0], ["Au", "4f", 0.25, 0.25, 0.5], ["Te", "4i", 0.2878, 0, 0.8951]], "relaxed_in": "r²SCAN+rVV10", "starting_structure": "a calculated one from the Alexandria database"}, "values": {"band_gap_eV": 0.44, "gap_type": "indirect", "valence_top_at": "zone-boundary point k = (1, 0, 0)", "conduction_bottom_at": "zone-boundary point k = (0, 0, 0.5)", "least_direct_gap_eV": 1.01, "least_direct_gap_at": "zone-boundary point k = (0, 0, 0.5)", "band_gap_with_spin_orbit_eV": 0.44, "least_direct_gap_with_spin_orbit_eV": 0.98}, "ground_state": {"method": "r²SCAN+rVV10", "program": "dft", "energy_above_hull_meV_per_atom": 69, "band_gap_eV": 0.11, "band_gap_with_spin_orbit_eV": 0.11, "magnetic_order": "none"}, "notes_on_the_results": {"notes": ["The coupling changes the ground state's gap by at most a third, and on average narrows its direct gaps by under a third of the least one, so the bands are taken not to be inverted by it.", "The remaining notes are on the crystal's structure and ground state.", "The crystal's relaxation moved far from the starting structure.", "The crystal's strongest bonds, judged by their lengths, formed layers before its relaxation, and now form a three-dimensional network."]}, "run_times": {"this_property": ["HSE06 single point with band energies, 3 runs (5 atoms): from 30 s (96 k-points, bands at 5 k-points) to 39 s (126 k-points, bands at 3 k-points) on 16 vCPUs (Intel Xeon), summing to 1.7 min.", "HSE06+SOC single point (5 atoms, 96 k-points): 2.4 min on 16 vCPUs (Intel Xeon).", "HSE06+SOC single point with band energies (5 atoms, 96 k-points, bands at 5 k-points): 2.8 min on 16 vCPUs (Intel Xeon).", "Together these used 1.8 vCPU-hours."]}}